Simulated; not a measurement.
{"formula": "PbO", "space_group": "Pbcm", "property": "quasiparticle band gap", "method": {"name": "G₀W₀ from r²SCAN, without phonons or spin–orbit coupling, but for the values that name the coupling", "program": "dft", "known_error": "In our tests on nine simple compounds of Tl, Pb or Bi, G₀W₀ from r²SCAN was 0.3 eV too wide on average with spin–orbit coupling."}, "notes": ["For the gap with spin–orbit coupling, each band edge is moved as the coupling moves it in r²SCAN.", "The DFT code gives the quasiparticle levels, and our own scripts extrapolate them in plane waves and k-points and interpolate them onto a denser mesh of k-points.", "Coordinates of k are in the reciprocal axes of the conventional cell.", "The remaining notes are on the crystal's structure and ground state.", "The crystal's relaxation began in space group Pca2_1 with 8 atoms in the primitive cell, and ended within 0.03 Å of the higher symmetry of space group Pbcm."], "structure": {"cell": {"a": 5.93, "b": 5.508, "c": 4.706}, "sites": [["Pb", "4d", 0.2298, 0.0109, 0.25], ["O", "4d", 0.1329, 0.407, 0.25]], "relaxed_in": "r²SCAN+rVV10", "starting_structure": "a calculated one from the Materials Project"}, "values": {"band_gap_eV": 3.2, "gap_type": "indirect", "valence_top_at": "Γ", "conduction_bottom_at": "near k = (0.5, 0.44, 0.36)", "least_direct_gap_eV": 3.52, "least_direct_gap_at": "near k = (0.5, 0.43, 0.36)", "numerical_error_eV": 0.09, "quasiparticle_weight_at_valence_top": 0.75, "quasiparticle_weight_at_conduction_bottom": 0.81, "gap_between_the_same_states_in_r²SCAN_eV": 2.47, "gap_between_the_same_states_with_bare_exchange_eV": 8.8, "band_gap_with_spin_orbit_eV": 3.08, "least_direct_gap_with_spin_orbit_eV": 3.42}, "measured": ["The measured band gap is 2.7 eV, at an unstated temperature, taken here to be of the form with space group Pbcm (quoted by Perry and Wilkinson, Applied Physics A, 2007).", "A measured gap includes the effects of vibrations and of spin–orbit coupling, which usually narrow it, and an optical one is lower again by the exciton's binding. Where the gap is indirect, a value that isn't said to be direct or indirect may be the lowest direct gap.", "Measured: band gap 2.7 eV (orthorhombic, indirect).", "Measured: band gap 2.8 eV (massicot).", "Measured: band gap 2.7 eV (β-PbO massicot, orthorhombic).", "Measured on PbO (P4/nmm): smallest direct gap 2.84 eV (300 K, optical absorption)."], "ground_state": {"method": "r²SCAN+rVV10", "program": "dft", "energy_above_hull_meV_per_atom": 0, "band_gap_eV": 2.43, "band_gap_with_spin_orbit_eV": 2.31, "magnetic_order": "none"}, "notes_on_the_results": {"notes": ["G₀W₀ starts from r²SCAN without rVV10, whose gap on this structure is 2.46 eV.", "On 32 k-points, with the screening and the empty bands cut off at 100 eV, G₀W₀'s gap is an unconverged 2.87 eV. Extrapolating the mesh, from 16 and 32 points, changes that by −0.02 eV. Extrapolating the basis, by runs with harder PAW files and cutoffs of up to 260 eV on a coarser mesh, and by a remainder that is fitted to higher cutoffs in small cells, changes it by +0.35 eV. An edge lies between the mesh's points, where the correction is interpolated. The numerical error is about ±0.09 eV, mostly from the basis."]}, "run_times": {"this_property": ["G₀W₀@r²SCAN quasiparticle energies with their ground state, 6 runs (8 atoms): from 8 s (4 k-points, 389 bands, 100 eV screening cutoff) to 49 s (4 k-points, 1,519 bands, 260 eV screening cutoff) on 4 vCPUs (AMD EPYC), summing to 2.5 min.", "r²SCAN+rVV10 single point with band energies, 2 runs (8 atoms, 72 k-points): 6 s (bands at 7 k-points) and 7 s (bands at 3 k-points) on 4 vCPUs (Intel Xeon).", "r²SCAN single point, 2 runs (8 atoms): 5 s (72 k-points) and 8 s (240 k-points) on 4 vCPUs (AMD EPYC 9R45).", "r²SCAN single point with band energies, 4 runs (8 atoms, 72 k-points): from 6 s (bands at 15 k-points) to 11 s (bands at 91 k-points) on 4 vCPUs, summing to 34 s.", "r²SCAN single point with band energies (8 atoms, 72 k-points, bands at 49 k-points): 4 s on 16 vCPUs (AMD EPYC).", "r²SCAN+SOC single point with band energies (8 atoms, 72 k-points, with a search for the band edges over many further k-points): 3 s on one H100 GPU.", "Together these used 15 vCPU-minutes and 3 s of an H100."]}}